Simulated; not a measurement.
{"material": "amorphous SiO₂/largely crystalline HfO₂ with an oxide layer of 75% Eu and 25% U", "family": "dipole layers between amorphous silica and largely crystalline hafnia", "design": {"dopant": "Eu", "codopant": "U", "share": 25}, "added_cations_1e14_per_cm2": {"Eu": 5.44, "U": 1.81}, "method": "Learned potentials made this structure. NEP89 quenched the two films, and PET-MAD relaxed them, and then, with every mass set to 25 u, melted the middle of the stack at 5000 K, held it at 3200 K for 4.5 ps, cooled it to 1400 K in 9 ps and then to 100 K, and relaxed it. r²SCAN in VASP at 420 eV (PAW, Γ point, dipole correction) then relaxed it for up to 12 steps, towards 0.12 eV/Å. Atoms tagged 0 stayed where the potentials put them, and those tagged 2 moved as one body. A threshold shift is the vacuum step of a blank, which is the same stack with a layer of HfO₂, less this stack's. The learned potential is poor for open 4f shells, so it melted Y in place of Eu, and only the DFT relaxation tells the two apart. There Eu is trivalent, with its 4f electrons held in the core, so their levels are left out of the gap. Our DFT code has no PAW file of Eu, Gd or Yb with 4f in the core, so VASP calculated these cells. The undoped ones are our DFT code's.", "check_against_measurements": "This method missed its check: for six elements, differences between mean shifts were 0.32 V off, where 0.25 was allowed and predicting no change gives 0.44. That supports a large change's direction, and not its size. The other quantities are unchecked. No measured shift was compared for Eu. No measured shift was compared for U.", "limits": "There is no silicon channel, gate metal or fixed charge, and the layer was put at the interface by hand. The potentials have no explicit long-range electrostatics. PET-MAD's energies favour large dipoles more than r²SCAN's do, so it probably exaggerates differences between layers. The slab's free faces can set its gap. The melt's height is fixed by an assumed volume for each oxide, which the added thickness mostly repeats.", "note": "This is one small glass. Its step scatters from glass to glass by 0.6 to 1.2 V, depending on the layer, so only the mean of many is a prediction. A state's shares are of its weight inside VASP's PAW spheres, and another division would give other shares.", "zero_of_the_shifts": "The blank only adds HfO₂ to HfO₂, which should shift nothing, yet its vacuum step lies 0.26 ± 0.05 V from that of the stack with no layer, for an unknown cause. So the zero of these shifts is unsure by about that much, and those from the blank were mostly more negative than the measured ones.", "threshold_shift_of_all_cells_V": {"mean": -0.337, "standard_error": 0.071, "cells": 123, "mean_from_the_stack_with_no_layer": -0.099}, "r2SCAN": {"vacuum_step_hafnia_less_silica_eV": -1.854, "slab_gap_eV": 1.391, "highest_filled_state_shares": {"O": 0.91, "Si": 0.0, "Hf": 0.0, "Eu": 0.09, "U": 0.0}, "lowest_empty_state_shares": {"O": 0.02, "Si": 0.0, "Hf": 0.01, "Eu": 0.0, "U": 0.97}, "threshold_shift_V": -0.532, "largest_force_left_eV_per_angstrom": 0.226, "dopants": {"Eu": {"effective_coordination_number": 4.97, "oxygen_bond_angstrom": 2.266, "share_of_its_oxygens_on_Si": 0.67, "share_of_its_oxygens_on_Hf": 0.3}, "U": {"effective_coordination_number": 4.31, "oxygen_bond_angstrom": 2.002, "share_of_its_oxygens_on_Si": 0.4, "share_of_its_oxygens_on_Hf": 0.3}}, "Si_O_Si_bridges": 37, "oxygens_on_one_Si": 22, "O_O_bonds": 0}, "structure_from_the_learned_potentials": {"cell_angstrom": [10.5, 10.5, 30.0], "elements": "O Si Si Si O O O Si O O O Si Si O Si O Si Si Si O Si O O Si O O O Si Si O O O O O Si O O Si O O Si O O O O Si O O Si O O O O Si O Si O O O Si Si O O Si O O O O O O O O Hf O O Hf O O O O Hf O O Hf Hf O Hf O O O Hf O Hf O O O O O Hf O Hf O O O Hf O O Hf O O Hf Hf O O Hf O O O O Hf Hf O O O O Hf O Hf O O Hf O O O Hf O O O Hf O Hf O O Hf Eu O O U O O O Eu O Eu O O O O Eu Eu Eu O U O O O O", "tags": "11100011111001000110111001011001110001011000001100101011000001110010000121212211121221122211111221212111221211112122221122111122221211222222112111111111111111111111111", "positions_angstrom": [[6.932, 2.948, 10.134], [6.086, 4.352, 10.383], [6.467, 7.231, 9.274], [1.159, 3.825, 6.093], [6.919, 7.622, 6.109], [6.469, 1.469, 6.33], [10.106, 4.249, 10.05], [10.139, 4.68, 11.645], [0.665, 6.454, 15.005], [1.911, 8.829, 13.011], [5.583, 8.321, 10.061], [8.874, 3.632, 6.418], [10.361, 4.846, 8.594], [5.292, 2.029, 13.054], [3.841, 4.795, 5.897], [1.033, 4.197, 7.68], [7.846, 0.888, 7.007], [7.07, 1.293, 9.982], [4.735, 9.714, 10.018], [4.77, 3.497, 5.498], [9.293, 0.356, 11.83], [9.944, 1.224, 13.0], [0.877, 3.684, 15.339], [8.081, 8.376, 6.992], [1.217, 0.791, 8.33], [9.969, 0.756, 10.362], [1.856, 8.238, 7.51], [3.406, 10.416, 17.701], [0.571, 10.43, 9.554], [8.982, 2.022, 6.712], [10.392, 9.069, 8.962], [5.485, 6.921, 15.116], [3.786, 5.273, 16.169], [1.09, 5.271, 17.237], [2.26, 1.358, 7.227], [3.602, 4.779, 7.496], [3.718, 9.927, 8.72], [2.535, 9.898, 12.018], [2.317, 4.683, 5.304], [7.761, 0.956, 11.436], [3.992, 1.34, 13.779], [7.567, 8.204, 8.552], [1.594, 2.268, 6.078], [10.159, 4.002, 5.467], [4.715, 6.122, 5.575], [6.066, 3.047, 6.381], [6.029, 4.428, 12.013], [5.621, 0.572, 9.988], [0.318, 7.854, 7.986], [0.245, 6.421, 8.76], [1.67, 10.044, 10.66], [8.157, 9.908, 6.451], [0.948, 4.0, 12.248], [4.162, 3.597, 8.438], [9.323, 9.3, 12.187], [5.371, 5.481, 15.796], [7.372, 3.883, 5.857], [3.384, 2.216, 8.039], [7.768, 0.681, 8.593], [3.17, 9.232, 7.344], [5.41, 7.195, 6.585], [4.507, 4.128, 9.931], [8.77, 4.044, 12.418], [0.197, 5.1, 15.816], [5.585, 6.609, 8.1], [2.811, 0.039, 6.451], [4.016, 9.586, 11.449], [9.612, 7.793, 6.865], [8.996, 4.578, 7.741], [4.389, 8.449, 6.653], [5.712, 3.369, 7.953], [7.817, 2.276, 14.616], [4.317, 10.466, 24.267], [1.956, 8.738, 20.988], [5.789, 10.467, 22.882], [3.384, 10.415, 20.644], [3.024, 8.724, 24.639], [8.309, 6.966, 22.688], [3.641, 9.062, 16.848], [7.193, 8.759, 21.022], [0.631, 1.753, 19.414], [8.312, 3.466, 22.689], [9.712, 8.713, 20.759], [4.317, 3.467, 24.27], [6.901, 5.22, 23.174], [2.214, 10.319, 18.914], [0.682, 5.207, 19.308], [5.784, 6.968, 22.88], [0.218, 1.716, 24.69], [0.217, 8.718, 24.692], [5.989, 1.808, 19.245], [1.939, 5.196, 20.947], [8.582, 3.49, 20.588], [7.159, 1.796, 20.998], [7.172, 5.165, 21.006], [3.063, 10.468, 22.681], [5.465, 8.716, 24.695], [1.907, 1.651, 20.983], [9.569, 3.466, 24.27], [6.517, 1.578, 17.237], [1.65, 5.221, 23.168], [4.453, 1.676, 20.712], [7.332, 3.507, 18.971], [4.446, 5.224, 20.734], [1.654, 1.719, 23.167], [0.533, 6.97, 22.877], [7.646, 9.942, 15.217], [6.904, 1.717, 23.175], [4.705, 10.476, 18.8], [2.066, 3.345, 18.95], [6.059, 8.62, 19.288], [8.651, 6.937, 20.599], [5.789, 3.468, 22.883], [10.063, 3.441, 19.056], [1.653, 8.719, 23.165], [0.538, 10.468, 22.876], [0.215, 5.218, 24.692], [5.462, 5.218, 24.696], [9.721, 5.176, 20.845], [3.384, 3.462, 20.512], [9.567, 6.968, 24.27], [8.315, 10.461, 22.689], [6.197, 5.242, 17.212], [7.288, 6.966, 19.151], [10.086, 0.016, 19.023], [8.679, 10.447, 20.65], [3.061, 3.469, 22.686], [9.572, 10.465, 24.269], [8.275, 5.22, 24.643], [8.278, 1.719, 24.644], [0.661, 8.645, 19.169], [3.021, 5.223, 24.639], [4.797, 7.014, 18.988], [9.731, 1.731, 20.875], [6.902, 8.717, 23.173], [3.057, 6.977, 22.683], [0.536, 3.47, 22.877], [3.025, 1.72, 24.638], [4.314, 6.969, 24.268], [5.465, 1.717, 24.695], [3.376, 6.998, 20.535], [0.736, 8.61, 17.218], [8.275, 8.717, 24.646], [5.952, 5.277, 19.267], [5.529, 8.987, 15.427], [10.107, 6.26, 11.842], [6.656, 9.039, 17.334], [7.044, 3.145, 13.162], [3.12, 1.319, 17.056], [6.795, 5.806, 10.041], [9.188, 1.615, 16.969], [2.205, 7.219, 16.613], [7.363, 0.054, 19.144], [7.633, 3.552, 16.608], [4.522, 8.761, 20.755], [2.732, 0.904, 12.716], [10.053, 6.89, 19.082], [4.472, 0.013, 14.487], [1.105, 2.428, 13.538], [2.735, 3.402, 16.575], [0.029, 7.801, 13.145], [3.182, 2.482, 14.582], [8.071, 0.09, 16.96], [6.14, 4.292, 14.938], [9.137, 4.926, 16.046], [2.108, 6.997, 18.968], [4.784, 3.476, 18.95]]}, "structure_after_r2SCAN": {"cell_angstrom": [10.5, 10.5, 30.0], "elements": "O Si Si Si O O O Si O O O Si Si O Si O Si Si Si O Si O O Si O O O Si Si O O O O O Si O O Si O O Si O O O O Si O O Si O O O O Si O Si O O O Si Si O O Si O O O O O O O O Hf O O Hf O O O O Hf O O Hf Hf O Hf O O O Hf O Hf O O O O O Hf O Hf O O O Hf O O Hf O O Hf Hf O O Hf O O O O Hf Hf O O O O Hf O Hf O O Hf O O O Hf O O O Hf O Hf O O Hf Eu O O U O O O Eu O Eu O O O O Eu Eu Eu O U O O O O", "tags": "11100011111001000110111001011001110001011000001100101011000001110010000121212211121221122211111221212111221211112122221122111122221211222222112111111111111111111111111", "positions_angstrom": [[6.914, 2.957, 10.171], [6.069, 4.367, 10.397], [6.465, 7.234, 9.273], [1.159, 3.825, 6.093], [6.919, 7.622, 6.109], [6.469, 1.469, 6.33], [10.123, 4.26, 10.06], [10.118, 4.732, 11.635], [0.751, 6.421, 15.081], [1.892, 8.862, 13.008], [5.586, 8.329, 10.053], [8.874, 3.632, 6.418], [10.361, 4.846, 8.594], [5.333, 1.993, 13.027], [3.841, 4.795, 5.897], [1.033, 4.197, 7.68], [7.846, 0.888, 7.007], [7.063, 1.302, 9.979], [4.731, 9.715, 10.01], [4.77, 3.497, 5.498], [9.278, 0.374, 11.81], [9.969, 1.244, 12.951], [0.924, 3.659, 15.414], [8.081, 8.376, 6.992], [1.217, 0.791, 8.33], [9.938, 0.754, 10.337], [1.856, 8.238, 7.51], [3.542, 10.353, 17.799], [0.56, 10.437, 9.543], [8.982, 2.022, 6.712], [10.392, 9.069, 8.962], [5.643, 6.887, 15.194], [3.892, 5.244, 16.194], [1.162, 5.223, 17.328], [2.26, 1.358, 7.227], [3.602, 4.779, 7.496], [3.718, 9.927, 8.72], [2.534, 9.914, 12.002], [2.317, 4.683, 5.304], [7.752, 0.985, 11.442], [4.034, 1.307, 13.773], [7.567, 8.204, 8.552], [1.594, 2.268, 6.078], [10.159, 4.002, 5.467], [4.715, 6.122, 5.575], [6.066, 3.047, 6.381], [6.011, 4.454, 12.036], [5.618, 0.572, 9.995], [0.318, 7.854, 7.986], [0.245, 6.421, 8.76], [1.655, 10.088, 10.665], [8.157, 9.908, 6.451], [0.955, 4.145, 12.281], [4.162, 3.597, 8.438], [9.263, 9.323, 12.192], [5.48, 5.44, 15.85], [7.372, 3.883, 5.857], [3.384, 2.216, 8.039], [7.768, 0.681, 8.593], [3.17, 9.232, 7.344], [5.41, 7.195, 6.585], [4.499, 4.124, 9.938], [8.776, 4.016, 12.384], [0.271, 5.084, 15.902], [5.585, 6.609, 8.1], [2.811, 0.039, 6.451], [4.002, 9.565, 11.434], [9.612, 7.793, 6.865], [8.996, 4.578, 7.741], [4.389, 8.449, 6.653], [5.712, 3.369, 7.953], [7.892, 2.296, 14.569], [4.428, 10.386, 24.336], [2.065, 8.664, 21.077], [5.901, 10.387, 22.952], [3.489, 10.331, 20.73], [3.136, 8.643, 24.709], [8.421, 6.885, 22.757], [3.8, 9.031, 16.908], [7.301, 8.665, 21.111], [0.71, 1.698, 19.516], [8.424, 3.386, 22.758], [9.813, 8.638, 20.831], [4.429, 3.386, 24.339], [7.013, 5.139, 23.243], [2.344, 10.216, 18.993], [0.773, 5.125, 19.396], [5.896, 6.887, 22.949], [0.33, 1.636, 24.76], [0.329, 8.637, 24.762], [6.088, 1.73, 19.347], [2.046, 5.132, 21.026], [8.668, 3.422, 20.664], [7.264, 1.723, 21.08], [7.274, 5.082, 21.08], [3.175, 10.387, 22.751], [5.576, 8.635, 24.764], [2.01, 1.562, 21.059], [9.68, 3.386, 24.34], [6.683, 1.399, 17.353], [1.762, 5.141, 23.237], [4.553, 1.593, 20.787], [7.408, 3.414, 19.06], [4.547, 5.139, 20.79], [1.766, 1.638, 23.236], [0.645, 6.889, 22.946], [7.871, 9.934, 15.36], [7.016, 1.636, 23.244], [4.831, 10.39, 18.905], [2.138, 3.278, 19.064], [6.159, 8.524, 19.394], [8.75, 6.855, 20.679], [5.9, 3.387, 22.952], [10.135, 3.369, 19.129], [1.765, 8.639, 23.235], [0.65, 10.388, 22.946], [0.327, 5.138, 24.762], [5.574, 5.138, 24.765], [9.82, 5.094, 20.918], [3.486, 3.38, 20.588], [9.678, 6.887, 24.339], [8.427, 10.38, 22.759], [6.27, 5.149, 17.28], [7.382, 6.88, 19.241], [10.181, -0.043, 19.116], [8.802, 10.373, 20.76], [3.173, 3.389, 22.755], [9.683, 10.384, 24.338], [8.387, 5.139, 24.713], [8.39, 1.639, 24.714], [0.771, 8.557, 19.27], [3.133, 5.142, 24.708], [4.898, 6.933, 19.074], [9.831, 1.67, 20.964], [7.014, 8.637, 23.242], [3.169, 6.896, 22.753], [0.648, 3.389, 22.947], [3.137, 1.639, 24.708], [4.426, 6.888, 24.337], [5.577, 1.636, 24.765], [3.48, 6.914, 20.614], [0.792, 8.572, 17.332], [8.387, 8.636, 24.715], [6.047, 5.193, 19.334], [5.712, 8.998, 15.43], [9.981, 6.308, 11.84], [6.818, 8.954, 17.444], [7.05, 3.147, 13.135], [3.289, 1.267, 17.17], [6.786, 5.811, 10.046], [9.312, 1.498, 16.992], [2.333, 7.194, 16.646], [7.461, -0.045, 19.284], [7.752, 3.451, 16.649], [4.623, 8.677, 20.833], [2.779, 0.913, 12.7], [10.166, 6.815, 19.194], [4.518, -0.034, 14.45], [1.129, 2.477, 13.523], [2.831, 3.352, 16.648], [-0.014, 7.83, 13.211], [3.257, 2.442, 14.616], [8.247, -0.061, 17.173], [6.223, 4.251, 14.95], [9.209, 4.948, 16.131], [2.21, 6.938, 19.052], [4.875, 3.384, 19.032]]}, "run_times": ["melt and quench of 2 cells with the learned potential PET-MAD, 64 runs (167 atoms): 3,577 to 6,317 s each on 4 vCPUs (AMD EPYC, Intel Xeon).", "r²SCAN relaxation in VASP, 128 runs (167 atoms): 1,064 to 16,756 s each on 16 vCPUs (AMD EPYC, Intel Xeon).", "HSE06 single point in VASP, 4 runs (167 atoms): 1,799 to 2,546 s each on 16 vCPUs (AMD EPYC)."]}